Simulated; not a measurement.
{"formula": "La8GaAl7O24", "space_group": "Pm-3m", "property": "elastic stiffness", "method": {"name": "r²SCAN, from the stresses under strains of about 1% with the atoms relaxed, at 0 K", "program": "dft", "known_error": "In our tests of r²SCAN on semiconductors and insulators without moments, the bulk modulus was typically 6% from the measured one (167 crystals), and the shear modulus 4%, mostly too high (57)."}, "notes": ["The constants are the independent ones, in Voigt's notation.", "The first three moduli are a polycrystal's, as Hill's means of Reuss's and Voigt's bounds, and they give the sound speeds and the Debye temperature. The hydrostatic bulk modulus is a single crystal's, in the limit of zero pressure. The minimum conductivity is Cahill's estimate of what vibrations alone would carry in the same solid fully disordered, at high temperature, and isn't the crystal's.", "An elastically stable crystal can still have unstable vibrations.", "The remaining notes are on the crystal's structure and ground state.", "The gap in r²SCAN is typically 20 to 30% too narrow, by our tests."], "structure": {"cell": {"a": 7.597}, "sites": [["La", "8g", 0.2506, 0.2506, 0.2506], ["Ga", "1a", 0, 0, 0], ["Al", "1b", 0.5, 0.5, 0.5], ["Al", "3c", 0, 0.5, 0.5], ["Al", "3d", 0.5, 0, 0], ["O", "6e", 0.2553, 0, 0], ["O", "6f", 0.2504, 0.5, 0.5], ["O", "12h", 0.2507, 0.5, 0]], "relaxed_in": "r²SCAN", "starting_structure": "a calculated one from the Materials Project"}, "values": {"bulk_modulus_GPa": 211, "shear_modulus_GPa": 140, "young_modulus_GPa": 343, "poisson_ratio": 0.23, "elastically_stable": true, "elastic_constants_GPa": {"C11": 360, "C12": 136, "C44": 162}, "density_g_per_cm3": 6.64, "hydrostatic_bulk_modulus_GPa": 211, "bulk_modulus_bounds_GPa": [211, 211], "shear_modulus_bounds_GPa": [137, 142], "universal_anisotropy_index": 0.17, "bulk_over_shear_modulus": 1.51, "young_moduli_along_x_y_z_GPa": [285, 285, 285], "linear_compressibilities_along_x_y_z_per_TPa": [1.58, 1.58, 1.58], "longitudinal_sound_speed_km_per_s": 7.73, "transverse_sound_speed_km_per_s": 4.59, "mean_sound_speed_km_per_s": 5.08, "debye_temperature_K": 681, "minimum_lattice_thermal_conductivity_W_per_m_K": 1.9}, "ground_state": {"method": "r²SCAN", "program": "dft", "energy_above_hull_meV_per_atom": 8, "magnetic_order": "none"}, "run_times": {"this_property": ["r²SCAN relaxation in a fixed cell for the elastic constants, 2 runs (40 atoms, 54 k-points, 4 steps): 23 to 26 s each on 16 vCPUs (AMD EPYC)."]}}